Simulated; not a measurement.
{"formula": "Cd3TeO6", "space_group": "P2_1/c", "property": "spin–orbit splittings at the band edges", "method": {"name": "r²SCAN with spin–orbit coupling", "program": "dft", "known_error": "In our tests on 11 semiconductors with no atom heavier than tellurium, r²SCAN's split-off energies were typically 5% under the measured ones (in Carrier and Wei, arXiv:cond-mat/0403409), while its gaps are usually too narrow, and its spin splittings have had only one test against measurement (Sakano et al., arXiv:1205.3005)."}, "notes": ["The bands, and so the gap, were made self-consistent with spin–orbit coupling, with no atom moved.", "The crystal has an inversion, which with time reversal keeps every level twofold, so no band's spins are split.", "The remaining notes are on the crystal's structure and ground state.", "A real form can lie above another if it is made at high pressure or temperature. DFT can also misrank two forms, as r²SCAN puts rutile above anatase, and hcp Co above bcc.", "The gap of an oxide of Zn, Cd, In or tetravalent Sn in r²SCAN is often half the real one."], "structure": {"cell": {"a": 5.506, "b": 5.66, "c": 9.757, "beta": 124.36}, "sites": [["Cd", "2a", 0, 0, 0], ["Cd", "4e", 0.2288, 0.0471, 0.7418], ["Te", "2d", 0.5, 0, 0.5], ["O", "4e", 0.1607, 0.1767, 0.4495], ["O", "4e", 0.2529, 0.7211, 0.419], ["O", "4e", 0.3981, 0.0728, 0.278]], "relaxed_in": "r²SCAN", "starting_structure": "a calculated one from the Materials Project"}, "values": {"r²SCAN_gap_without_the_coupling_eV": 1.37, "r²SCAN_gap_with_the_coupling_eV": 1.37, "valence_top_at": "Γ", "conduction_bottom_at": "Γ", "valence_spin_splitting_meV": 0, "valence_spin_splitting_coefficient_α_eV_Å": 0, "conduction_spin_splitting_meV": 0, "conduction_spin_splitting_coefficient_α_eV_Å": 0}, "ground_state": {"method": "r²SCAN", "program": "dft", "energy_above_hull_meV_per_atom": 10, "magnetic_order": "none"}, "notes_on_the_results": {"notes": ["Without the coupling, neither edge is a threefold level that lies clear of the other bands, so no split-off energy is given.", "The remaining notes are on the crystal's structure and ground state.", "The crystal lies 10 meV per atom above another structure of this formula, one from OQMD in space group R-3."]}, "run_times": {"this_property": ["r²SCAN+SOC single point with band energies (20 atoms, 36 k-points, with a search for the band edges over many further k-points): 15 s on 16 vCPUs (AMD EPYC)."]}}